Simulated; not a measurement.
{"material": "amorphous Si₆₄Ge₃₆ oxide", "family": "silicate glasses and oxynitrides", "design": {"base": "Si", "second": "Ge", "second_percent": 36, "third": null, "third_percent": 0, "fourth": null, "fourth_percent": 0, "nitrogen": 0}, "nominal_atomic_percent": {"Ge": 12.0, "O": 66.67, "Si": 21.33}, "method": "One cell of this glass, which learned potentials quenched from the melt and DFT then relaxed. One cell's values scatter about the glass's. Springs kept the hot anions from pairing. So fast a quench leaves more disorder than a real glass has, and the composition may really crystallise or unmix. VASP then calculated the cells in r²SCAN+rVV10 at one k-point, without spin. A cell counts as relaxed if no force is over 0.15 eV/Å. A learned potential proposes how the ions follow a strain or a field, and directions in which it slides are pinned. That can leave one cell's modulus a fifth too high. The moduli are Voigt's averages, an upper bound. Neighbours are counted within 1.32 times the cation's usual distance to its three nearest anions, and their means are over the cations. The mean bond length averages each kind of bond's median. The formation energy is from the elements' crystals and molecules, whose runs had their own cutoff and k-meshes, with no correction. The electrons' responses are plain r²SCAN's. The spectrum is of independent electrons on a finer mesh, with the empty bands raised by HSE06's shift. Tauc's line is fitted where α is 30,000 to 200,000 per cm, and no gap is given where it ends well below the cells' lowest transitions. The index is at 633 nm, from ε∞ in a finite field, with that spectrum's dispersion.", "check_against_measurements": {"summary": "Against measurements on dense films and bulk glasses of oxides and oxynitrides, this method's mean error, and its root-mean-square error in a change, were: density 1% low and 5% (45 cases); Young's modulus 18% low and 21% (29 cases); index 1% high and 3% (34 cases); dielectric constant κ 3% low and 37% (76 cases); Tauc gap 13% low and 23% (31 cases, and 1 with no value). Over amorphous materials of all sorts, they were 1% high and 2% for 50 bond lengths, and 1% high and 13% for 53 coordination numbers. No formation energy or thermal conductivity was compared.", "properties": {"density": {"bar": "met", "least_change_taken_as_resolved": "12%"}, "Young's modulus": {"bar": "missed, with an error in a change of 21% (23% among films), against a bar of 11% and 64% for predicting no change", "least_change_taken_as_resolved": "26%"}, "refractive index": {"bar": "missed, with an error in a change of 4.1% among films, against a bar of 3.5% and 19% for predicting no change", "least_change_taken_as_resolved": "7%"}, "dielectric constant κ": {"bar": "missed, with an error in a change of 37% (45% among films), against a bar of 15% and 90% for predicting no change", "least_change_taken_as_resolved": "57%"}, "Tauc gap": {"bar": "missed, with an error in a change of 23%, against a bar of 9% and 39% for predicting no change", "least_change_taken_as_resolved": "26%"}, "mean bond length": {"bar": "missed, with an error in a change of 2.7% among films, against a bar of 2% and 22% for predicting no change", "least_change_taken_as_resolved": "4%"}, "mean coordination number": {"bar": "missed, with an error in a change of 13% (15% among films), against a bar of 10% and 69% for predicting no change", "least_change_taken_as_resolved": "17%"}}}, "atoms_in_the_cell": {"Ge": 12, "O": 68, "Si": 22}, "density_g_per_cm3": 2.785, "youngs_modulus_gpa": 67.127, "mean_coordination": 4.0, "mean_bond_length_angstrom": 1.668, "formation_energy_ev_per_atom": -2.515, "bulk_modulus_gpa": 36.429, "shear_modulus_gpa": 28.136, "failures": [], "structure_from_the_learned_potential": {"cubic_cell_side_angstrom": 11.585, "positions_angstrom": {"Ge": [[4.454, 1.805, 0.424], [1.082, 7.935, 2.218], [4.644, 2.586, 4.707], [11.351, 10.163, 3.748], [7.708, 1.332, 4.501], [1.178, 0.459, 0.481], [6.7, 6.952, 1.7], [11.167, 5.235, 1.275], [7.944, 11.412, 11.415], [8.605, 4.689, 2.743], [3.789, 11.411, 7.352], [7.312, 2.416, 1.336]], "O": [[1.159, 7.607, 8.478], [3.066, 2.841, 0.512], [2.657, 9.253, 5.829], [4.452, 8.692, 0.141], [11.09, 8.876, 10.115], [0.435, 1.739, 5.534], [2.44, 0.302, 10.85], [6.112, 6.291, 0.197], [3.685, 10.457, 3.479], [4.768, 10.008, 6.933], [8.307, 6.794, 10.462], [0.122, 9.407, 2.226], [7.433, 11.218, 4.39], [4.388, 0.253, 1.252], [9.205, 1.674, 5.41], [11.483, 10.953, 0.142], [5.37, 4.202, 4.744], [1.625, 3.677, 10.017], [8.71, 4.552, 9.167], [3.969, 3.348, 8.818], [6.339, 5.613, 9.163], [8.666, 9.516, 5.969], [1.319, 10.732, 4.286], [2.438, 10.98, 8.408], [6.168, 1.806, 5.25], [9.243, 10.825, 10.405], [3.069, 2.991, 5.422], [8.986, 9.322, 3.301], [3.645, 7.688, 7.776], [6.552, 2.963, 8.869], [10.271, 5.267, 11.35], [4.926, 1.061, 7.86], [1.716, 2.735, 7.575], [7.203, 4.425, 6.866], [6.812, 6.324, 5.186], [1.94, 0.367, 2.052], [7.948, 1.852, 2.854], [4.008, 1.564, 3.423], [0.549, 2.061, 0.248], [8.281, 10.979, 1.484], [8.189, 6.368, 2.451], [11.454, 6.707, 2.171], [10.638, 11.235, 6.47], [11.022, 9.019, 5.042], [10.469, 6.517, 9.027], [3.106, 6.898, 10.175], [2.417, 5.314, 8.138], [8.025, 4.176, 4.324], [1.121, 4.533, 0.903], [6.685, 8.79, 4.353], [4.421, 10.292, 9.737], [6.503, 10.549, 11.05], [5.608, 2.724, 1.344], [9.692, 8.978, 0.668], [2.162, 8.214, 3.555], [4.626, 7.7, 5.392], [7.918, 4.033, 1.27], [5.015, 1.506, 10.411], [5.473, 6.924, 2.948], [10.507, 0.106, 3.877], [2.806, 0.599, 6.132], [10.55, 8.779, 7.618], [7.185, 8.601, 1.396], [2.139, 7.539, 0.911], [6.164, 8.188, 9.866], [2.173, 9.32, 10.594], [10.306, 4.369, 2.542], [7.79, 1.553, 11.473]], "Si": [[10.246, 9.649, 6.326], [10.407, 9.912, 11.122], [2.568, 6.843, 8.633], [5.117, 2.224, 8.972], [11.211, 7.937, 8.811], [10.639, 0.854, 5.35], [5.454, 9.425, 10.639], [6.695, 6.719, 10.305], [7.956, 9.724, 4.541], [3.489, 0.247, 2.619], [2.492, 9.644, 4.276], [6.829, 4.722, 5.314], [1.955, 1.997, 6.139], [2.998, 8.088, 11.274], [8.552, 9.4, 1.732], [2.844, 10.621, 9.923], [5.886, 7.413, 4.454], [9.462, 5.741, 10.024], [3.969, 8.631, 6.522], [1.599, 3.285, 11.58], [7.218, 4.394, 8.495], [2.422, 3.765, 8.614]]}}, "structure_relaxed_by_dft": {"cubic_cell_side_angstrom": 11.54, "positions_angstrom": {"Ge": [[4.454, 1.753, 0.465], [1.045, 7.917, 2.232], [4.606, 2.6, 4.662], [11.287, 10.156, 3.739], [7.689, 1.367, 4.468], [1.172, 0.451, 0.491], [6.659, 6.935, 1.674], [11.132, 5.203, 1.271], [7.933, 11.386, 11.313], [8.57, 4.689, 2.717], [3.785, 11.357, 7.311], [7.335, 2.406, 1.318]], "O": [[1.176, 7.588, 8.409], [3.079, 2.808, 0.576], [2.612, 9.2, 5.876], [4.454, 8.663, 0.138], [11.071, 8.807, 10.08], [0.425, 1.752, 5.535], [2.436, 0.328, 10.802], [6.072, 6.26, 0.173], [3.661, 10.364, 3.513], [4.769, 9.957, 6.881], [8.289, 6.743, 10.416], [0.111, 9.41, 2.208], [7.378, 11.211, 4.349], [4.385, 0.182, 1.265], [9.157, 1.705, 5.42], [11.42, 10.927, 0.111], [5.325, 4.225, 4.702], [1.655, 3.644, 10.018], [8.698, 4.51, 9.105], [3.991, 3.332, 8.802], [6.323, 5.572, 9.106], [8.59, 9.493, 5.941], [1.294, 10.706, 4.323], [2.414, 10.945, 8.358], [6.148, 1.852, 5.205], [9.216, 10.761, 10.302], [3.026, 3.009, 5.368], [8.919, 9.307, 3.278], [3.681, 7.636, 7.781], [6.563, 2.916, 8.832], [10.256, 5.198, 11.288], [4.922, 1.04, 7.84], [1.743, 2.698, 7.572], [7.165, 4.398, 6.822], [6.785, 6.329, 5.167], [1.933, 0.289, 2.054], [8.028, 1.886, 2.832], [3.971, 1.527, 3.417], [0.554, 2.066, 0.315], [8.239, 10.966, 1.443], [8.16, 6.374, 2.428], [11.357, 6.707, 2.13], [10.572, 11.198, 6.45], [10.945, 8.99, 5.015], [10.459, 6.465, 8.981], [3.068, 6.861, 10.166], [2.414, 5.279, 8.118], [7.979, 4.171, 4.293], [1.156, 4.54, 0.933], [6.603, 8.785, 4.315], [4.394, 10.242, 9.671], [6.485, 10.536, 10.95], [5.619, 2.64, 1.409], [9.639, 8.947, 0.652], [2.076, 8.163, 3.613], [4.563, 7.651, 5.353], [7.876, 4.051, 1.232], [5.021, 1.485, 10.401], [5.431, 6.879, 2.922], [10.448, 0.148, 3.862], [2.831, 0.611, 6.079], [10.479, 8.737, 7.591], [7.123, 8.591, 1.363], [2.151, 7.543, 0.961], [6.153, 8.152, 9.802], [2.159, 9.299, 10.576], [10.27, 4.332, 2.535], [7.812, 1.579, 11.383]], "Si": [[10.172, 9.614, 6.303], [10.369, 9.86, 11.054], [2.571, 6.807, 8.612], [5.124, 2.194, 8.958], [11.18, 7.892, 8.759], [10.582, 0.88, 5.346], [5.443, 9.392, 10.574], [6.676, 6.681, 10.244], [7.88, 9.711, 4.511], [3.48, 0.19, 2.632], [2.447, 9.592, 4.32], [6.788, 4.723, 5.28], [1.952, 1.996, 6.113], [2.988, 8.066, 11.255], [8.494, 9.383, 1.707], [2.822, 10.592, 9.877], [5.833, 7.39, 4.421], [9.445, 5.69, 9.973], [3.955, 8.578, 6.514], [1.623, 3.271, 0.046], [7.205, 4.351, 8.446], [2.439, 3.735, 8.609]]}}, "run_times": ["melt and quench on the learned potential PET-MAD-S 1.6 (with VASP's single points, to correct its pressure), 4 runs (99 atoms): 6,201 to 7,591 s each on 4 vCPUs (AMD EPYC).", "r²SCAN+rVV10 relaxation in VASP, 6 runs (99 to 102 atoms): 519 to 1,653 s each on 16 vCPUs (AMD EPYC, Intel Xeon).", "r²SCAN response to a field in VASP, 4 runs (99 to 102 atoms): 1,410 to 2,679 s each on 16 vCPUs (AMD EPYC).", "r²SCAN+rVV10 force constants in VASP, 4 runs (99 to 102 atoms): 1,139 to 3,195 s each on 16 vCPUs (AMD EPYC, Intel Xeon).", "r²SCAN+rVV10 elastic constants in VASP, 6 runs (99 to 102 atoms): 1,441 to 4,283 s each on 16 vCPUs (AMD EPYC, Intel Xeon).", "HSE06 levels in VASP, 4 runs (99 to 102 atoms): 247 to 324 s each on 16 vCPUs (AMD EPYC).", "r²SCAN optical spectrum in VASP, 4 runs (99 to 102 atoms): 504 to 1,074 s each on 16 vCPUs (AMD EPYC).", "melt and quench on the learned potential PET-MAD-S 1.6, 2 runs (102 atoms): 4,844 to 5,424 s each on 4 vCPUs (Intel Xeon)."]}